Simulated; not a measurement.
{"formula": "NiMoO4", "space_group": "P2/c", "property": "core-level binding energy in X-ray photoemission", "of": {"line": "Ni 2p3/2"}, "method": {"name": "HSE06 without the valence electrons' spin–orbit coupling, with a core electron taken out of one atom in a supercell of 96 atoms, and the valence electrons relaxed (ΔSCF)", "program": "dft", "known_error": "In our tests without moments, this calculation in HSE06 put 15 measured lines of elements past Ti too low by 0.4 to 2.8 eV, so only differences between one element's crystals should be set against measurements."}, "notes": ["The spins were started in the crystal's antiferromagnetic order, but without its U. The calculated moment on Ni, if it is real, would split the line into a multiplet. The hole's spin is lined up with it in the cheaper way, and only that one energy is given. Whether the hole leaves its atom in the same spin state isn't checked.", "Counted from the valence band's top, an energy tells as much of that top as of the atom's charge, and a spectrum that is counted from the Fermi level would lie higher.", "The energies are the calculation's own, with no measured line to set their scale. In the supercell, the DFT code's search for a lower state of the electrons was off. Satellites, vibrations and surfaces are left out.", "The remaining notes are on the crystal's structure and ground state.", "In our tests on oxides of divalent Mn or Ni, the gap in r²SCAN with a U was mostly too narrow, by up to 1.8 eV.", "r²SCAN+U can choose the wrong magnetic order, or give one to a crystal that really has none."], "structure": {"cell": {"a": 4.603, "b": 5.687, "c": 4.871, "beta": 90.77}, "sites": [["Ni", "2e", 0, 0.1611, 0.25], ["Mo", "2f", 0.5, 0.6862, 0.25], ["O", "4g", 0.2425, 0.122, 0.9056], ["O", "4g", 0.2798, 0.3922, 0.4341]], "relaxed_in": "r²SCAN+U (U = 2.4 eV on Ni and 2.7 eV on Mo)", "starting_structure": "a calculated one from the Materials Project"}, "values": {"binding_energy_from_the_valence_band_top_eV": 851.23, "counted_from": "the valence band's top"}, "ground_state": {"method": "r²SCAN+U", "program": "dft", "energy_above_hull_meV_per_atom": 0, "magnetic_order": "antiferromagnetic"}, "notes_on_the_results": {"notes": ["The same calculation in plain r²SCAN gives 856.16 eV. Part of that difference is the core's own, and alike in all of the element's crystals.", "The hole leaves the supercell charged. The DFT code adds 0.33 eV for its periodic images, with the electrons' permittivity of 5.8 to 6.9 that it gives in PBEsol+U."]}, "run_times": {"this_property": ["HSE06 single point (24 atoms, 16 k-points, spin-polarised): 37 s on 16 vCPUs (AMD EPYC).", "PBEsol+U DFPT permittivity and Born charges with their ground state (24 atoms, 72 k-points, further k-points of its own for the field's response, spin-polarised): 83 s on 16 vCPUs (AMD EPYC).", "pydefect, image-charge correction: 2 s on 4 vCPUs (AMD EPYC).", "HSE06 ΔSCF core-level binding energy from a ground state and a core-hole run (96 atoms, 4 k-points, spin-polarised): 42 min on 32 vCPUs (AMD EPYC).", "r²SCAN+U single point (24 atoms, 16 k-points, spin-polarised): 15 s on 4 vCPUs (AMD EPYC).", "r²SCAN single point (24 atoms, 16 k-points, spin-polarised): 15 s on 4 vCPUs (AMD EPYC).", "r²SCAN ΔSCF core-level binding energy from a ground state and a core-hole run (96 atoms, 4 k-points, spin-polarised): 4.0 min on 16 vCPUs (AMD EPYC).", "Together these used 24 vCPU-hours."]}}